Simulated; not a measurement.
{"subject": "Diffusion of one Sb adatom at a close-packed step of Cu(100)", "series": ["Adatoms at a close-packed step of Cu(100), in which the adatom changes", "Sb adatoms at a close-packed step of metals' fcc (100) faces, in which the substrate's metal changes"], "substrate": "The cell has Cu₈₀ and one adatom, in 10.07 × 11.54 Å at 84°, and is 22.9 Å high. It was cut from the fcc crystal (a = 3.561 Å in r²SCAN+rVV10), with close-packed rows along x, and its lowest 40 atoms are held. The slab is the vicinal (9 1 1) face, whose straight steps have no kinks and lie only four or five rows apart. The clean slab was relaxed in each semilocal method, also from one random shake, which found nothing lower by over 0.02 eV. No other reconstruction was tried, whatever the real face does.", "method": {"r²SCAN+rVV10": "Plane-wave PAW in the DFT code, with a cutoff of 450 eV (the middle of a smooth one), 3 × 3 k-points centred on Γ, Gaussian smearing of 0.15 eV extrapolated to zero, and a dipole correction. Sites and saddles were run without spin, unless a test of each found a lower magnetic state. Each site and saddle is converged to 0.03 eV/Å on DFT's own forces, and each saddle's DFT curvature along its path is negative or nearly zero, unless a doubt says otherwise. Forces had an SCF tolerance of 1e-6 eV an atom, which is looser than the default. Each energy had the default, and the program's search for lower electronic states.", "PBEsol": "Converged in the same way at its own lattice constant (+0.1%), with a cutoff of 420 eV. Its points began at r²SCAN+rVV10's, and it had no search of its own for other sites or paths.", "RPBE": "Converged in the same way at its own lattice constant (+3.2%), with a cutoff of 420 eV. Its points began at r²SCAN+rVV10's, and it had no search of its own for other sites or paths.", "search": "The learned potential PET-MAD-S v1.6.0 and then PET-OMAD-S v1.0.0, corrected to this case's 27 r²SCAN+rVV10 points, proposed the structures. From 19 unlike places it found 4 sites and traced 6 paths between sites, and 1 exchange with one surface atom, of which DFT followed the lowest if it came within about 0.6 eV of the hops. Every energy here is DFT's, but which sites a saddle joins, and the stability of each point in other directions, rest on that corrected potential.", "left_out": "The energies have no zero-point or thermal part, and no spin–orbit coupling. The cell is neutral, and the surface has no defects but those named."}, "known_errors": ["Against 5 measured barriers along steps, r²SCAN+rVV10's median error is 35% (0.27 eV), and against 10 measured Ehrlich–Schwoebel barriers it is 0.15 eV (120% of their mean size), with 0.68 eV the worst. PBEsol's are 39% and 136%, and RPBE's 30% and 98%. Always guessing the median measured value would err by 18% and 0.05 eV (44%), so both miss our marks. It was noticed afterwards that one measured descent probably counts from a trap at the step's brink. Counted so, r²SCAN+rVV10's median error falls to 0.10 eV (85%), which still misses. Real steps have kinks, at which descent can be easier. On flat faces, mostly of metals, r²SCAN+rVV10's barriers have a median error of 26% against 87 measurements, which misses our mark of 20%.", "Against 26 measured adsorption energies of metal atoms, nearly all on metals, r²SCAN+rVV10's median error is 26% (0.53 eV; always guessing the measured median gives 15%), and it binds too strongly in 21. That misses our mark of 10%.", "A harder search from other starts, begun on another potential, was made for 7 random cases of this sort (1 slower one had not ended, and may do worse). It changed none of 27 barriers by over 0.03 eV, and 1 more had a value in only one of the searches. Rearranged structures are only met by chance, and it met one over 0.1 eV below the usual search's lowest in none of those cases.", "In 4 random cases at steps, one more layer with a finer k-mesh and more vacuum changed barriers by a mean of 0.02 eV (4% of their mean size) and at most 0.05 eV, and adsorption energies by a mean of 0.01 eV (1% or less of their mean size) and at most 0.01 eV. It changed one case's Ehrlich–Schwoebel barriers by more, from +0.09 to -0.06 eV by a hop, and from -0.07 to -0.16 by exchange. Wider terraces weren't tried. "], "meanings": "An adsorption energy is from the clean slab and the free atom, and is negative where the atom binds. The terrace's hop runs along the step, between the first and second rows behind the edge's own. A barrier for descending counts from the lowest site at the brink, or from the terrace's if the brink has none. An Ehrlich–Schwoebel barrier is the descent's saddle less that of the terrace's hop. In an exchange the adatom takes the place of an atom of the edge, and pushes it out to the step's foot. Exchange on the terrace and along the foot isn't covered, though on some (100) faces it is the terrace's easier move.", "energies_eV": {"barrier for hopping on the terrace": {"r²SCAN+rVV10": 0.69, "PBEsol": 0.69, "RPBE": 0.636}, "barrier for hopping along the step's foot": {"r²SCAN+rVV10": 0.305, "PBEsol": 0.302, "RPBE": 0.268}, "barrier for descending by a hop": {"r²SCAN+rVV10": 1.207, "PBEsol": 1.206, "RPBE": 1.053}, "Ehrlich–Schwoebel barrier, by a hop": {"r²SCAN+rVV10": 0.474, "PBEsol": 0.468, "RPBE": 0.359}, "barrier for descending by exchange": {"r²SCAN+rVV10": 0.602, "PBEsol": 0.607, "RPBE": 0.53}, "Ehrlich–Schwoebel barrier, by exchange": {"r²SCAN+rVV10": -0.13, "PBEsol": -0.131, "RPBE": -0.164}, "energy at the step's foot, from the terrace": {"r²SCAN+rVV10": -0.348, "PBEsol": -0.347, "RPBE": -0.227}, "adsorption energy at the step's foot": {"r²SCAN+rVV10": -4.225, "PBEsol": -4.423, "RPBE": -3.304}}, "agreement_between_methods": ["The barrier for hopping along the step's foot spans 0.037 eV among these 3 methods, or 13% of their mean size.", "The adsorption energy at the step's foot spans 1.119 eV among these 3 methods, or 28% of their mean size.", "Of descent by a hop and descent by exchange, descent by exchange is lower in r²SCAN+rVV10, PBEsol and RPBE.", "They agree on the sign of each energy that more than one of them gives."], "rates_per_second": {"about": "At 25, 100, 250 and 400 °C, for crossing one copy of that saddle from the site that its barrier counts from, by transition-state theory with no tunnelling or recrossing. Every method takes r²SCAN+rVV10's prefactors, which treat the adatom alone, on a held slab, as a quantum harmonic oscillator. The prefactors haven't been checked against measurements, and an error of 0.1 eV in a barrier changes a rate 49-fold at 25 °C and 5.6-fold at 400 °C.", "hopping on the terrace": {"prefactor": "2.6e12, 2.6e12, 2.6e12, 2.5e12 (from vibrations of 2.9, 2.9 and 4.4 THz at the site, and 3.0 and 4.8 THz across the saddle)", "r²SCAN+rVV10": "5.6e0, 1.2e3, 5.7e5, 1.7e7", "PBEsol": "5.6e0, 1.2e3, 5.7e5, 1.7e7", "RPBE": "4.5e1, 6.6e3, 1.9e6, 4.4e7", "fastest_over_slowest": "8.2, 5.4, 3.3, 2.5"}, "hopping along the step's foot": {"prefactor": "2.2e12, 2.2e12, 2.2e12, 2.2e12 (from vibrations of 2.2, 3.2 and 4.0 THz at the site, and 3.0 and 4.3 THz across the saddle)", "r²SCAN+rVV10": "1.6e7, 1.7e8, 2.6e9, 1.2e10", "PBEsol": "1.8e7, 1.9e8, 2.7e9, 1.2e10", "RPBE": "6.6e7, 5.4e8, 5.8e9, 2.2e10", "fastest_over_slowest": "4.2, 3.2, 2.3, 1.9"}, "descending by a hop": {"prefactor": "2.5e12, 2.5e12, 2.5e12, 2.5e12 (from vibrations of 2.8, 2.9 and 4.5 THz at the site, and 3.0 and 4.9 THz across the saddle)", "r²SCAN+rVV10": "1.0e-8, 1.3e-4, 5.9e0, 2.3e3", "PBEsol": "1.0e-8, 1.3e-4, 6.0e0, 2.3e3", "RPBE": "4.0e-6, 1.5e-2, 1.8e2, 3.3e4", "fastest_over_slowest": "4.0e2, 1.2e2, 30, 14"}, "descending by exchange": {"prefactor": "2.6e12, 2.6e12, 2.6e12, 2.5e12 (assumed to be that for hopping on the terrace, so these rates may be tenfold off or more)", "r²SCAN+rVV10": "1.7e2, 1.9e4, 4.0e6, 7.9e7", "PBEsol": "1.4e2, 1.6e4, 3.6e6, 7.3e7", "RPBE": "2.8e3, 1.8e5, 2.0e7, 2.7e8", "fastest_over_slowest": "20, 11, 5.5, 3.8"}}, "sites_and_saddles_in_r²SCAN+rVV10": {"terrace site": {"nearest_neighbours_A": "1 Cu at 2.54, 3 Cu at 2.55", "distance_beyond_the_edge's_row_A": -3.74, "height_over_the_edge's_row_A": 1.87, "most_displaced_atom_of_the_slab": "Cu, by 0.10 Å", "adatom's_Bader_charge_e": -0.01, "adatom's_Hirshfeld_moment_muB": 0.0, "change_in_the_work_function_eV": 0.12, "atoms_around_the_adatom_A": "Sb 0.00 0.00 0.00; Cu -1.30 -1.01 -1.94; Cu 1.31 -1.01 -1.93; Cu -1.31 1.56 -1.54; Cu 1.31 1.55 -1.54; Cu 0.00 0.55 -3.50"}, "saddle on the terrace": {"energy_over_the_terrace_site_eV": 0.69, "nearest_neighbours_A": "1 Cu at 2.42, 1 Cu at 2.43", "distance_beyond_the_edge's_row_A": -3.72, "height_over_the_edge's_row_A": 2.0, "most_displaced_atom_of_the_slab": "Cu, by 0.15 Å", "adatom's_Bader_charge_e": 0.02, "adatom's_Hirshfeld_moment_muB": 0.0, "change_in_the_work_function_eV": 0.1, "adatom's_rough_share_of_the_motion_along_the_path": 0.92, "atoms_around_the_adatom_A": "Sb 0.00 0.00 0.00; Cu 0.00 -1.07 -2.18; Cu 0.00 1.67 -1.76; Cu 2.48 1.50 -1.67; Cu -2.48 1.51 -1.67; Cu -2.48 -0.95 -2.05; Cu 2.49 -0.96 -2.05; Cu 1.26 0.56 -3.65; Cu -1.26 0.56 -3.65"}, "site at the brink": {"energy_over_the_terrace_site_eV": -0.042, "nearest_neighbours_A": "2 Cu at 2.54, 1 Cu at 2.55, 1 Cu at 2.56", "distance_beyond_the_edge's_row_A": -1.18, "height_over_the_edge's_row_A": 1.85, "most_displaced_atom_of_the_slab": "Cu, by 0.10 Å", "adatom's_Bader_charge_e": -0.02, "adatom's_Hirshfeld_moment_muB": 0.0, "change_in_the_work_function_eV": 0.19, "atoms_around_the_adatom_A": "Sb 0.00 0.00 0.00; Cu 1.30 1.49 -1.60; Cu -1.30 1.50 -1.60; Cu -1.30 -1.07 -1.92; Cu 1.30 -1.08 -1.92; Cu 0.00 0.50 -3.49"}, "saddle of the descent by a hop": {"energy_over_the_terrace_site_eV": 1.165, "nearest_neighbours_A": "2 Cu at 2.40", "distance_beyond_the_edge's_row_A": 0.68, "height_over_the_edge's_row_A": 1.86, "most_displaced_atom_of_the_slab": "Cu, by 0.11 Å", "adatom's_Bader_charge_e": 0.04, "adatom's_Hirshfeld_moment_muB": 0.0, "change_in_the_work_function_eV": 0.19, "adatom's_rough_share_of_the_motion_along_the_path": 0.94, "atoms_around_the_adatom_A": "Sb 0.00 0.00 0.00; Cu -1.36 -0.40 -1.94; Cu 1.36 -0.40 -1.94; Cu 0.00 1.22 -3.28; Cu -1.26 -2.84 -2.25; Cu 1.26 -2.84 -2.25; Cu 0.00 -1.32 -3.80"}, "saddle of the descent by exchange": {"energy_over_the_terrace_site_eV": 0.56, "nearest_neighbours_A": "2 Cu at 2.47, 1 Cu at 2.56, 1 Cu at 2.83", "distance_beyond_the_edge's_row_A": -0.73, "height_over_the_edge's_row_A": 1.46, "most_displaced_atom_of_the_slab": "Cu, by 1.32 Å, with its neighbours 1 Cu at 2.33, 1 Cu at 2.36, 1 Sb at 2.47, 1 Cu at 2.63 Å", "adatom's_Bader_charge_e": -0.01, "adatom's_Hirshfeld_moment_muB": 0.0, "change_in_the_work_function_eV": 0.06, "adatom's_rough_share_of_the_motion_along_the_path": 0.41, "atoms_around_the_adatom_A": "Sb 0.00 0.00 0.00; Cu -0.71 -1.67 -1.67; Cu -0.66 2.21 -0.91; Cu 1.94 1.07 -1.28; Cu 1.84 -1.46 -1.59; Cu 0.62 0.03 -3.14; Cu -2.97 1.00 -1.28; Cu -1.84 0.01 -3.16; Cu 0.69 2.52 -2.82; Cu -3.17 -1.50 -1.65"}, "site at the step's foot": {"energy_over_the_terrace_site_eV": -0.348, "nearest_neighbours_A": "1 Cu at 2.59, 1 Cu at 2.62, 2 Cu at 2.63, 1 Cu at 2.64", "distance_beyond_the_edge's_row_A": 2.56, "height_over_the_edge's_row_A": 0.27, "most_displaced_atom_of_the_slab": "Cu, by 0.08 Å", "adatom's_Bader_charge_e": -0.03, "adatom's_Hirshfeld_moment_muB": 0.0, "change_in_the_work_function_eV": 0.07, "atoms_around_the_adatom_A": "Sb 0.00 0.00 0.00; Cu 0.02 -2.52 -0.61; Cu -1.26 1.57 -1.67; Cu -1.29 -0.92 -2.09; Cu 1.30 1.56 -1.67; Cu 1.33 -0.92 -2.09; Cu -2.50 -2.48 -0.64; Cu 2.54 -2.49 -0.64; Cu 0.02 0.58 -3.66"}, "saddle along the step's foot": {"energy_over_the_terrace_site_eV": -0.043, "nearest_neighbours_A": "1 Cu at 2.52, 1 Cu at 2.58, 2 Cu at 2.64", "distance_beyond_the_edge's_row_A": 2.33, "height_over_the_edge's_row_A": 0.49, "most_displaced_atom_of_the_slab": "Cu, by 0.18 Å", "adatom's_Bader_charge_e": -0.02, "adatom's_Hirshfeld_moment_muB": 0.0, "change_in_the_work_function_eV": 0.1, "adatom's_rough_share_of_the_motion_along_the_path": 0.83, "atoms_around_the_adatom_A": "Sb 0.00 0.00 0.00; Cu 0.00 -0.68 -2.43; Cu 0.00 1.81 -1.85; Cu 1.27 -2.17 -0.80; Cu -1.26 -2.18 -0.80; Cu -2.52 -0.62 -2.23; Cu 2.53 -0.62 -2.24; Cu -2.51 1.84 -1.89; Cu 2.52 1.84 -1.90; Cu -1.27 0.86 -3.87; Cu 1.27 0.86 -3.87; Cu 0.00 -3.17 -2.71"}}, "clean_surface": {"work_function_eV": {"r²SCAN+rVV10": 4.56, "PBEsol": 4.6, "RPBE": 4.28}}, "free_atom": {"moment_muB": {"r²SCAN+rVV10": 3.0, "PBEsol": 3.0, "RPBE": 3.0}}, "run_times": ["r²SCAN+rVV10 relaxation of a bulk metal in the DFT code (1 atoms): 8 s on 8 vCPUs (AMD EPYC).", "r²SCAN+rVV10 relaxation of a clean slab (80 atoms): 394 s on 16 vCPUs (AMD EPYC).", "search for sites and paths on the learned potential PET-MAD-S v1.6.0 (81 atoms): 272 s on 8 vCPUs (AMD EPYC).", "r²SCAN+rVV10 single points that steer the search in the DFT code, 3 runs (81 atoms): 144 to 270 s each on 16 vCPUs (AMD EPYC 9755, Intel Xeon).", "search for sites and paths on the learned potential PET-OMAD-S v1.0.0, corrected to the DFT points so far, 2 runs (81 atoms): 220 to 321 s each on 8 vCPUs (AMD EPYC, Intel Xeon).", "r²SCAN+rVV10 points that settle a minimum, and its search for lower states, in the DFT code, 3 runs (81 atoms): 555 to 699 s each on 16 vCPUs (Intel Xeon).", "r²SCAN+rVV10 points that settle a saddle, and its search for lower states, in the DFT code, 4 runs (81 atoms): 530 to 1,057 s each on 16 vCPUs (AMD EPYC).", "r²SCAN+rVV10 single point of a clean slab, with the search for lower states, in the DFT code (80 atoms): 399 s on 16 vCPUs (AMD EPYC).", "r²SCAN+rVV10 states of a free atom in the DFT code (1 atoms): 40 s on 8 vCPUs (AMD EPYC).", "r²SCAN+rVV10 single points for the adatom's vibrations in the DFT code, 6 runs (81 atoms): 267 to 673 s each on 16 vCPUs (AMD EPYC 9755, Intel Xeon 6975P-C, Intel Xeon Platinum 8259CL).", "PBEsol relaxation of a bulk metal in the DFT code (1 atoms): 7 s on 8 vCPUs (AMD EPYC).", "PBEsol relaxation of a clean slab, 2 runs (80 atoms): 33 to 232 s each on 16 vCPUs (AMD EPYC).", "PBEsol single point of a clean slab, with the search for lower states, in the DFT code (80 atoms): 256 s on 16 vCPUs (AMD EPYC).", "PBEsol states of a free atom in the DFT code (1 atoms): 12 s on 8 vCPUs (AMD EPYC).", "PBEsol points that settle a minimum, and its search for lower states, in the DFT code, 3 runs (81 atoms): 288 to 635 s each on 16 vCPUs (AMD EPYC, Intel Xeon).", "PBEsol points that settle a saddle, and its search for lower states, in the DFT code, 4 runs (81 atoms): 327 to 995 s each on 16 vCPUs (AMD EPYC, Intel Xeon).", "RPBE relaxation of a bulk metal in the DFT code (1 atoms): 6 s on 8 vCPUs (AMD EPYC).", "RPBE relaxation of a clean slab, 2 runs (80 atoms): 34 to 230 s each on 16 vCPUs (AMD EPYC).", "RPBE single point of a clean slab, with the search for lower states, in the DFT code (80 atoms): 323 s on 16 vCPUs (AMD EPYC).", "RPBE states of a free atom in the DFT code (1 atoms): 14 s on 8 vCPUs (AMD EPYC).", "RPBE points that settle a minimum, and its search for lower states, in the DFT code, 3 runs (81 atoms): 402 to 684 s each on 16 vCPUs (AMD EPYC, Intel Xeon).", "RPBE points that settle a saddle, and its search for lower states, in the DFT code, 4 runs (81 atoms): 296 to 499 s each on 16 vCPUs (AMD EPYC)."]}